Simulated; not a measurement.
{"material": "amorphous Ge₄₄Sb₂₀Te₃₀Se₆", "nominal_atomic_percent": {"Ge": 44.0, "Sb": 20.0, "Se": 6.0, "Te": 30.0}, "how_its_cells_were_made": "A learned potential (a NEP) cooled 6 melts of about 100 atoms (starting temperature 1200 K) at 0.7 K/ps, under 0.3 GPa, and another, PET-MAD, annealed them. VASP, in r²SCAN+rVV10 without spin, then relaxed each glass's atoms and volume at 0 K. The melts were cooled under a load, which was chosen to bring six trial glasses near their measured densities. So fast a quench leaves more disorder than a real glass has, and the composition may really crystallise or unmix.", "cells": 6, "density": {"method": "The volume that VASP's r²SCAN+rVV10 gave after the learned potential's quench.", "known_error": "It was about 4% under the measured density in 32 chalcogenide glasses and films.", "g_per_cm3": 5.53}, "thermal_conductivity": {"method": "Calculated by the harmonic theory of Allen and Feldman, in r²SCAN+rVV10 without spin, by our plane-wave PAW DFT code. That relaxed each cell's atoms again at its volume, to 0.003 eV/Å, and found its force constants by perturbation theory, at 300 eV and Γ. They were interpolated to 4×4×4 wavevectors. The long-ranged forces of the Born charges are left out in every cell, where the filled and empty levels at that k-point, which may be a defect's, lie within 0.5 eV, and the levels there are smeared by 0.05 eV. A mode's diffusivity sums its couplings to the others by the heat flux, and we gave that sum's delta function a Gaussian's standard deviation of 0.34 to 0.36 meV, which is four spacings of the lower half of the modes. The modes have Bose–Einstein statistics, and the structure is frozen at every temperature. Anharmonicity, the long free paths of sound waves, any electrons' heat and a film's interfaces are left out.", "known_error": "It usually reads low, and it failed its check on changes. For about 35 chalcogenide glasses and films at room temperature, it gave a median of about 0.75 of the measured value, and 0.6 to 1.15 for eight in ten. Most bulk selenides read about 0.7, as did Ge₂Sb₂Te₅, the best-measured film, while one laboratory's films and two Te-rich glasses mostly read high. It followed the changes among bulk Ge–Ga–Se glasses, but among like tellurides it did worse than assuming none. Other temperatures are unchecked, and many such glasses soften or crystallise below 600 K.", "numerical_tests": "In tests on about ten chalcogenide cells, another k-point moved the value at 300 K by up to 4%, and the recommended 500 eV by about 1% at most. Leaving out the Born charges' forces lowered it by 2 to 6%. VASP's force constants, with our own sum, gave 7% more in one cell. Twice the atoms moved GeSe₂'s by −1 ± 3%.", "at_300_k_w_per_m_k": 0.173, "its_standard_error_over_the_cells": 0.004, "by_cell_at_300_k_w_per_m_k": {"1": 0.174, "2": 0.182, "3": 0.169, "4": 0.186, "5": 0.161, "6": 0.168}, "thermal_diffusivity_at_300_k_mm2_per_s": 0.13, "by_temperature_w_per_m_k": {"100 K": 0.16, "150 K": 0.168, "200 K": 0.171, "250 K": 0.172, "300 K": 0.173, "400 K": 0.174, "500 K": 0.175, "600 K": 0.175}}, "minimum_thermal_conductivity": {"method": "Cahill and Pohl's formula, for comparison, with the speeds of sound from Voigt's averages of VASP's r²SCAN+rVV10 elastic constants. For those a learned potential proposed how the ions follow a strain.", "known_error": "It reads high. For about 35 chalcogenides, the value at 300 K was a median 1.3 times the measured one, and 1.1 to 2.1 for eight in ten. Such cells' Young's moduli average about 14% under the measured ones, so the speeds are probably a little low.", "longitudinal_and_transverse_speeds_km_per_s": [2.75, 1.51], "at_300_k_w_per_m_k": 0.33, "at_high_temperature_w_per_m_k": 0.33}, "thermodynamics": {"method": "Our harmonic sums over the same r²SCAN+rVV10 modes of our DFT code, at constant volume.", "known_error": "They weren't checked against measurements. They leave out anharmonicity, expansion, the glass transition and the configurational entropy.", "heat_capacity_j_per_g_k": {"100 K": 0.189, "150 K": 0.218, "200 K": 0.231, "250 K": 0.238, "300 K": 0.242, "400 K": 0.246, "500 K": 0.248, "600 K": 0.249}, "vibrational_entropy_at_300_k_j_per_k_and_mole_of_atoms": 43.7, "zero_point_energy_mev_per_atom": 22.9}, "vibrations": {"method": "Our sums over the same harmonic r²SCAN+rVV10 modes and Allen–Feldman diffusivities of our DFT code, with the cells pooled. A participation ratio is 1 where all atoms share a mode's energy equally.", "known_error": "They weren't checked against measurements. In four cells of various glasses, VASP's wavenumbers agreed within about 5 cm⁻¹ (root mean square). So small a cell describes the lowest band poorly, and overstates a localised mode's participation ratio.", "columns": ["per cent of the modes", "their mean diffusivity in mm²/s", "per cent of the conductivity at 300 K", "their mean participation ratio at Γ"], "by_wavenumber_per_cm": {"0 to 20": [1.7, 0.665, 8.8, 0.33], "20 to 40": [8.4, 0.327, 21.9, 0.41], "40 to 60": [13.6, 0.237, 25.7, 0.46], "60 to 80": [14.7, 0.179, 20.9, 0.49], "80 to 100": [9.7, 0.116, 8.9, 0.4], "100 to 120": [5.1, 0.074, 3.0, 0.25], "120 to 140": [6.3, 0.063, 3.1, 0.23], "140 to 160": [7.4, 0.044, 2.5, 0.21], "160 to 180": [7.3, 0.032, 1.8, 0.17], "180 to 200": [7.1, 0.024, 1.3, 0.14], "200 to 220": [6.8, 0.022, 1.1, 0.12], "220 to 240": [4.9, 0.018, 0.6, 0.11], "240 to 260": [3.8, 0.007, 0.2, 0.07], "260 to 280": [2.4, 0.006, 0.1, 0.05], "280 to 300": [0.8, 0.001, 0.0, 0.04]}}, "run_times": ["r²SCAN+rVV10 relaxation, perturbation theory and Allen–Feldman sums in our DFT code, 6 runs (100 atoms): 921 to 1,249 s each on 16 vCPUs (AMD EPYC)."]}